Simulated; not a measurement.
{"material": "amorphous C₆₂Si₃₈ at 2.567 g/cm³", "family": "covalent amorphous films", "design": {"base": "C", "second": "Si", "second_percent": 38, "third": null, "third_percent": 0, "fourth": null, "fourth_percent": 0, "packing": 95}, "nominal_atomic_percent": {"C": 62.0, "Si": 38.0}, "method": "One cell of this glass, which learned potentials quenched from the melt and DFT then relaxed. One cell's values scatter about the glass's. Springs hindered gas molecules from forming while it was hot, and where there is Si they also hinder any O from bonding to C or H. The density is an input. So fast a quench leaves far more dangling bonds than a real film has, and the composition may really crystallise or unmix. VASP then calculated the cells in r²SCAN+rVV10 at one k-point, without spin. A cell counts as relaxed if no force is over 0.15 eV/Å. A learned potential proposes how the ions follow a strain or a field, and directions in which it slides are pinned. That can leave one cell's modulus a fifth too high. The moduli are Voigt's averages, an upper bound. Neighbours are counted within 0.4 Å of the sum of their covalent radii but not across four-membered rings, and their means are over the atoms other than hydrogen. The mean bond length averages each kind of bond's median, and leaves out bonds to hydrogen. The formation energy is from the elements' crystals and molecules, whose runs had their own cutoff and k-meshes, with no correction. The electrons' responses are plain r²SCAN's. The spectrum is of independent electrons on a finer mesh, with the empty bands raised by HSE06's shift. The index is at 633 nm, from ε∞ in a finite field, with that spectrum's dispersion. A defect's absorption can pull a cell's index below √ε∞.", "check_against_measurements": {"summary": "Against measurements on deposited films, at their measured densities, this method's mean error, and its root-mean-square error in a change, were: Young's modulus 15% high and 31% (9 cases, and 4 with no value); index 31% high and 76% (10 cases, and 7 with no value); dielectric constant κ 4% low and 23% (13 cases, and 1 with no value). Over amorphous materials of all sorts, they were 1% high and 2% for 50 bond lengths, and 1% high and 13% for 53 coordination numbers. The index did no better than predicting no change. No formation energy or thermal conductivity was compared.", "properties": {"Young's modulus": {"bar": "missed, with an error in a change of 31%, against a bar of 22% and 143% for predicting no change", "least_change_taken_as_resolved": "37%"}, "dielectric constant κ": {"bar": "missed, with an error in a change of 23%, against a bar of 15% and 40% for predicting no change", "least_change_taken_as_resolved": "27%"}, "mean bond length": {"bar": "missed, with an error in a change of 2.7% among films, against a bar of 2% and 22% for predicting no change", "least_change_taken_as_resolved": "4%"}, "mean coordination number": {"bar": "missed, with an error in a change of 13% (15% among films), against a bar of 10% and 69% for predicting no change", "least_change_taken_as_resolved": "17%"}}, "failed": {"refractive index": "an error in a change of 76%, against a bar of 3.5% and 18% for predicting no change"}}, "doubts": ["Its gap in r²SCAN is under 0.25 eV on the spectrum's finer mesh, and defect levels often inflate such a cell's ε∞, which here is 11.0."], "atoms_in_the_cell": {"C": 62, "Si": 38}, "density_g_per_cm3": 2.567, "youngs_modulus_gpa": 254.158, "mean_coordination": 3.76, "mean_bond_length_angstrom": 1.853, "formation_energy_ev_per_atom": 0.397, "pressure_gpa": -10.95, "bulk_modulus_gpa": 126.806, "shear_modulus_gpa": 108.992, "electronic_dielectric_constant": 11.048, "hse06_gap_between_levels_at_gamma_ev": 0.493, "failures": [], "structure_from_the_learned_potential": {"cubic_cell_side_angstrom": 10.544, "positions_angstrom": {"C": [[9.495, 10.181, 4.529], [0.491, 6.072, 4.493], [1.641, 0.896, 3.703], [4.84, 6.66, 3.986], [1.931, 3.665, 5.423], [0.326, 1.459, 6.715], [2.286, 10.102, 4.111], [8.752, 10.124, 5.912], [2.6, 5.822, 8.238], [5.952, 8.667, 1.754], [10.071, 5.609, 5.341], [0.329, 1.446, 1.526], [2.112, 2.684, 9.095], [9.813, 2.854, 4.17], [6.869, 7.065, 6.078], [9.274, 8.731, 1.534], [3.116, 0.18, 7.254], [4.409, 2.566, 4.752], [5.731, 1.704, 1.13], [0.657, 9.031, 9.608], [8.003, 1.682, 10.515], [7.401, 0.513, 2.3], [1.792, 3.836, 2.698], [6.228, 8.942, 0.406], [2.88, 3.302, 6.542], [6.938, 0.069, 9.05], [4.231, 2.986, 6.101], [3.78, 8.475, 9.474], [6.705, 10.172, 10.422], [8.921, 7.508, 8.837], [6.43, 9.801, 7.837], [1.286, 0.696, 2.185], [6.594, 2.584, 6.692], [2.296, 4.226, 1.29], [9.212, 4.175, 1.605], [7.604, 5.303, 4.007], [7.059, 0.787, 0.819], [3.967, 8.262, 6.559], [3.379, 0.828, 1.305], [4.694, 0.778, 1.681], [5.313, 5.971, 1.003], [7.65, 1.32, 9.097], [0.65, 8.853, 6.601], [10.235, 10.251, 9.277], [3.411, 6.279, 3.462], [2.339, 10.242, 1.652], [0.41, 5.18, 9.248], [5.323, 3.107, 7.055], [2.115, 7.063, 1.004], [9.708, 5.595, 1.089], [10.05, 2.765, 7.226], [5.666, 2.018, 4.464], [0.363, 7.301, 3.658], [6.588, 1.749, 5.557], [2.544, 9.411, 2.949], [5.734, 6.72, 8.637], [5.977, 4.697, 0.347], [1.274, 6.108, 8.464], [5.012, 3.672, 8.397], [7.807, 6.565, 3.188], [5.961, 9.585, 4.621], [8.016, 4.311, 9.065]], "Si": [[3.899, 7.147, 8.048], [4.397, 9.623, 7.912], [10.12, 10.354, 7.266], [2.086, 7.612, 2.834], [9.999, 1.346, 10.35], [2.879, 2.583, 0.283], [2.234, 8.775, 0.05], [6.949, 10.414, 5.951], [2.598, 2.592, 3.964], [2.079, 5.093, 4.174], [5.265, 8.043, 5.252], [0.05, 3.078, 2.446], [6.214, 4.97, 9.05], [7.083, 7.783, 7.839], [8.775, 9.963, 2.746], [8.444, 6.753, 5.108], [0.327, 3.226, 8.972], [9.204, 5.745, 9.57], [5.262, 7.528, 10.241], [5.812, 10.081, 2.88], [7.863, 3.646, 0.328], [8.133, 2.731, 7.885], [9.417, 8.801, 10.241], [10.533, 1.202, 4.746], [6.653, 2.121, 2.858], [10.139, 8.49, 5.056], [6.065, 6.981, 2.488], [1.001, 5.534, 0.533], [3.142, 4.044, 8.236], [8.31, 3.749, 3.327], [2.487, 9.454, 6.091], [2.16, 1.642, 7.466], [9.42, 7.065, 2.284], [10.518, 3.808, 5.686], [6.078, 5.618, 5.097], [0.364, 7.827, 8.185], [3.485, 5.777, 1.569], [5.082, 3.074, 10.468]]}}, "structure_relaxed_by_dft": {"cubic_cell_side_angstrom": 10.544, "positions_angstrom": {"C": [[9.54, 10.207, 4.465], [0.449, 6.101, 4.504], [1.662, 0.908, 3.716], [4.807, 6.667, 4.007], [1.924, 3.681, 5.415], [0.333, 1.456, 6.699], [2.281, 10.098, 4.121], [8.799, 9.955, 5.85], [2.633, 5.818, 8.297], [5.963, 8.698, 1.795], [10.051, 5.644, 5.388], [0.304, 1.436, 1.544], [2.114, 2.67, 9.085], [9.807, 2.862, 4.169], [6.82, 7.037, 6.08], [9.26, 8.714, 1.515], [3.136, 0.186, 7.239], [4.436, 2.63, 4.739], [5.729, 1.701, 1.135], [0.671, 9.016, 9.597], [7.978, 1.687, 10.508], [7.417, 0.497, 2.287], [1.775, 3.852, 2.697], [6.222, 8.938, 0.442], [2.877, 3.325, 6.544], [6.923, 0.055, 9.049], [4.237, 3.032, 6.098], [3.805, 8.496, 9.482], [6.68, 10.184, 10.429], [8.913, 7.506, 8.802], [6.447, 9.789, 7.824], [1.271, 0.689, 2.189], [6.594, 2.573, 6.712], [2.283, 4.222, 1.266], [9.206, 4.161, 1.606], [7.573, 5.254, 4.04], [7.073, 0.781, 0.811], [3.96, 8.252, 6.567], [3.375, 0.832, 1.294], [4.681, 0.784, 1.704], [5.31, 5.972, 1.025], [7.644, 1.311, 9.111], [0.706, 8.843, 6.601], [10.226, 10.249, 9.27], [3.374, 6.286, 3.46], [2.317, 10.251, 1.656], [0.401, 5.172, 9.238], [5.328, 3.135, 7.048], [2.092, 7.069, 1.001], [9.693, 5.606, 1.077], [10.049, 2.759, 7.229], [5.676, 2.006, 4.481], [0.307, 7.304, 3.657], [6.621, 1.735, 5.573], [2.566, 9.412, 2.954], [5.733, 6.711, 8.639], [6.018, 4.678, 0.357], [1.29, 6.098, 8.464], [5.018, 3.663, 8.425], [7.797, 6.574, 3.221], [5.966, 9.588, 4.639], [8.015, 4.306, 9.038]], "Si": [[3.9, 7.153, 8.063], [4.415, 9.625, 7.888], [10.164, 10.335, 7.253], [2.074, 7.621, 2.834], [10.022, 1.343, 10.345], [2.871, 2.57, 0.285], [2.238, 8.782, 0.05], [6.988, 10.385, 5.935], [2.605, 2.611, 3.956], [2.043, 5.099, 4.156], [5.243, 8.058, 5.26], [0.049, 3.085, 2.446], [6.226, 4.973, 9.053], [7.081, 7.783, 7.846], [8.837, 9.987, 2.709], [8.387, 6.695, 5.085], [0.327, 3.234, 8.969], [9.198, 5.747, 9.554], [5.269, 7.519, 10.244], [5.806, 10.12, 2.917], [7.848, 3.68, 0.326], [8.151, 2.734, 7.881], [9.448, 8.774, 10.215], [0.022, 1.224, 4.734], [6.659, 2.108, 2.856], [10.153, 8.562, 5.086], [6.044, 6.974, 2.516], [0.995, 5.538, 0.518], [3.14, 4.037, 8.262], [8.314, 3.737, 3.318], [2.501, 9.447, 6.1], [2.18, 1.659, 7.447], [9.404, 7.052, 2.276], [10.508, 3.819, 5.678], [6.023, 5.62, 5.086], [0.371, 7.806, 8.164], [3.469, 5.785, 1.569], [5.085, 3.06, 10.442]]}}, "run_times": ["melt and quenches on learned NEPs in LAMMPS, and an anneal on PET-MAD-S 1.6, 6 runs (100 atoms): 4,078 to 6,908 s each on 4 vCPUs (AMD EPYC).", "r²SCAN+rVV10 relaxation in VASP, 6 runs (100 atoms): 266 to 499 s each on 16 vCPUs (AMD EPYC, Intel Xeon).", "r²SCAN response to a field in VASP, 3 runs (100 atoms): 971 to 2,431 s each on 16 vCPUs (AMD EPYC, Intel Xeon).", "r²SCAN+rVV10 force constants in VASP, 3 runs (100 atoms): 642 to 882 s each on 16 vCPUs (AMD EPYC).", "r²SCAN+rVV10 elastic constants in VASP, 6 runs (100 atoms): 564 to 854 s each on 16 vCPUs (AMD EPYC, Intel Xeon).", "HSE06 levels in VASP, 4 runs (100 atoms): 52 to 94 s each on 16 vCPUs (AMD EPYC, Intel Xeon).", "r²SCAN optical spectrum in VASP, 4 runs (100 atoms): 338 to 485 s each on 16 vCPUs (AMD EPYC, Intel Xeon).", "r²SCAN response to a field in VASP, with no result: 65 s on 16 vCPUs (AMD EPYC)."]}